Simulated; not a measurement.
{"formula": "Na3CeBr6", "space_group": "C2", "property": "magnetic ordering temperature, exchange couplings and magnons", "method": {"name": "r²SCAN+U (U = 1 eV on Ce) fit to collinear orders' energies, with a classical Monte Carlo", "program": "The DFT code and UppASD 6.0.2", "known_error": "Our tests had too few crystals with such spins to give its error."}, "notes": ["These values belong to the calculated collinear order, which may well not be the real one, and another order would have others.", "The couplings are from the energies of collinear orders, with the relaxed crystal held. 14 runs were made, in cells of up to 40 atoms. The k-meshes have 9 to 20 points.", "The remaining notes are on the crystal's structure and ground state.", "In our tests on UO₂, CeO₂ and CeF₃, the gap in r²SCAN+U was about 1 to 3 eV too narrow (against the measured gaps in Chen and Kaltsoyannis, J. Phys. Chem. C 126, 11426, 2022; Lukens et al., Chemical Science, 2023; and Itoh et al., Journal of Luminescence, 2009).", "r²SCAN+U can choose the wrong magnetic order, or give one to a crystal that really has none."], "caution": "Some of these results are doubtful; see the notes after them.", "structure": {"cell": {"a": 7.451, "b": 12.82, "c": 7.299, "beta": 110.41}, "sites": [["Na", "2a", 0, 0, 0], ["Na", "2a", 0, 0.3315, 0], ["Na", "2b", 0, 0.8365, 0.5], ["Ce", "2a", 0, 0.6621, 0], ["Br", "4c", 0.2347, 0.8276, 0.2427], ["Br", "4c", 0.2438, 0.6703, 0.7616], ["Br", "4c", 0.2488, 0.4973, 0.2344]], "relaxed_in": "r²SCAN+U (U = 1 eV on Ce)", "starting_structure": "a calculated one, made by putting other elements into a structure from the Materials Project or the Crystallography Open Database and relaxing it with the learned potential PET-OMat"}, "values": {"curie_temperature_K": null}, "ground_state": {"method": "r²SCAN+U", "program": "dft", "energy_above_hull_meV_per_atom": 18, "magnetic_order": "ferromagnetic", "kind_of_order_is_decided_in_this_method": false}, "notes_on_the_results": {"notes": ["The fit is too poor for any of the figures below to be given as a value. Such a misfit comes from couplings of more than two spins, from orbitals that are filled differently in different orders, or from longer couplings than could be fitted.", "They are fitted to E = −Σ J e·e over pairs of unit vectors, so a positive J favours parallel spins. There are 4 couplings, out to 8.4 Å, which take in those of longer bonds. Of the couplings, 3 are too small to tell from none, and taken as none. The fit misses the energies by 0.00 meV per spin, where those energies span 0.01 meV per spin. The spins are Ce 1.0 μB, by the orders' net moments. Spin–orbit coupling is left out, and the functional describes the f moments of Ce badly, so what follows may be far from the truth.", "No coupling reaches 0.01 meV, so its spins are as good as free, and there are no values.", "The remaining notes are on the crystal's structure and ground state.", "The magnetic order is undecided, since the lowest states are too close to rank with confidence. The spins lie 7.3 Å or more apart and hardly couple, so they would be paramagnetic at all but the lowest temperatures."]}, "run_times": {"this_property": ["r²SCAN+U single point, 4 runs (20 atoms, 18 k-points, spin-polarised): 1.8 to 3.5 min each on 4 vCPUs (Intel Xeon), summing to 10 min.", "r²SCAN+U single point, 10 runs (spin-polarised): from 15 s (20 atoms, 18 k-points) to 97 s (40 atoms, 9 k-points) on 16 vCPUs, summing to 8.3 min.", "Together these used 2.9 vCPU-hours."]}}